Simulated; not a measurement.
{"formula": "PtNb8Se20", "space_group": "C2/m", "property": "orbital make-up of the electronic states", "method": {"name": "r²SCAN+rVV10, with Löwdin's projections of the states", "program": "our DFT code", "known_error": "In our tests on 61 crystals, our DFT code and VASP agreed within 0.05 eV on a centre and 1 point on a share nine times in ten, but another choice of orbitals often changes a share by 10 to 60% of itself, and typically moves a centre by 0.1 eV, or by 0.3 for an early metal's d and 0.7 for a metal's p."}, "notes": ["Our DFT code projects the states on free atoms' orbitals, made orthogonal by Löwdin's method, and our own script averages over energy, so counts and shares are approximate.", "A shell's centre is the mean energy of the middle 80% of its filled states, over all its element's atoms, and its marks are the means around their 10% and 90% points. Its count includes its share of the bonds, so a formally empty shell has one too.", "Energies are from the Fermi level, and states are counted down to −12 eV, or −17 for Nb 4d and Se 4p. A shell may have gaps between its marks, so its centre is a mean and needn't be a level. Weight in a distant band can pull a mark far out, and the centre too.", "Densities of states are of both spins, and are converged to about 5%, except beside narrow peaks and in dips. Those at the Fermi level are averaged over about 0.1 eV, so beside a steep edge they take in its tail.", "The rest of the states lies in shells that aren't named, such as most elements' outer s, or in no orbital, as between the atoms. Most metals' empty p shells aren't projected on, so their neighbours' counts and shares take in part of that weight.", "These states are calculated without spin–orbit coupling, which would split Pt 5d and Se 4p.", "The remaining notes are on the crystal's structure and ground state.", "r²SCAN+rVV10 can give a metal moments that are too large, or that the real one lacks, and can choose the wrong order."], "values": {"filled_shells": {"Pt 5d": {"electrons_per_atom": 8.7, "centre_eV": -3.29, "lower_mark_eV": -5.4, "upper_mark_eV": -1.2}, "Nb 4d": {"electrons_per_atom": 4.1, "centre_eV": null, "lower_mark_eV": null, "upper_mark_eV": -0.6}, "Se 4p": {"electrons_per_atom": 4.3, "centre_eV": -3.35, "lower_mark_eV": -5.6, "upper_mark_eV": -1.3}}, "states_at_the_fermi_level_per_eV_per_atom": 0.24, "mean_states_per_eV_per_atom_in_ranges_from_the_fermi_level": {"−1.5 to 0 eV": 0.46, "−0.3 to 0 eV": 0.36, "0 to 0.3 eV": 0.22, "0 to 1.5 eV": 0.32}, "shares_at_the_fermi_level_percent": {"Nb 4d": 60, "Se 4p": 32, "Pt 5d": 4, "the rest": 4}, "states_at_the_fermi_level_per_eV_per_atom_of_its_element": {"Pt 5d": 0.25, "Nb 4d": 0.52, "Se 4p": 0.11}}, "structure": {"cell": {"a": 20.345, "b": 3.461, "c": 19.449, "beta": 106.71}, "sites": [["Pt", "2a", 0, 0, 0], ["Nb", "4i", 0.1709, 0, 0.8106], ["Nb", "4i", 0.2299, 0, 0.2792], ["Nb", "4i", 0.3485, 0, 0.5568], ["Nb", "4i", 0.4218, 0, 0.0928], ["Se", "4i", 0.0212, 0, 0.1311], ["Se", "4i", 0.0512, 0, 0.3893], ["Se", "4i", 0.0968, 0, 0.5154], ["Se", "4i", 0.1218, 0, 0.0101], ["Se", "4i", 0.1699, 0, 0.6763], ["Se", "4i", 0.2447, 0, 0.4277], ["Se", "4i", 0.2931, 0, 0.0861], ["Se", "4i", 0.3018, 0, 0.8257], ["Se", "4i", 0.3605, 0, 0.699], ["Se", "4i", 0.4294, 0, 0.2295]], "relaxed_in": "r²SCAN+rVV10", "starting_structure": "a calculated one from the Materials Project"}, "ground_state": {"method": "r²SCAN+rVV10", "program": "our DFT code", "energy_above_hull_meV_per_atom": 0, "magnetic_order": "antiferromagnetic"}, "notes_on_the_results": {"notes": ["Part of Nb 4d lies far down, among the s bands, which pull its lower mark down to −8.7 eV, and can pull its centre too, which comes out at −3.07 eV, so neither is given as a value.", "Within 1.5 eV of the Fermi level the density of states, per eV and atom and averaged over about 0.1 eV, is highest (0.94) at the lower end of that range. Within 1.5 eV of the Fermi level it is lowest (0.12) at +0.60 eV."]}, "run_times": {"this_property": ["Our DFT code, r²SCAN+rVV10 single point with density of states (58 atoms, 300 k-points, 1,444-point k-mesh for the density of states, spin-polarised): 88 min on 32 vCPUs (Intel Xeon)."]}}